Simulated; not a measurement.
{"formula": "VO(PO4)", "space_group": "P4/n", "property": "lattice thermal conductivity", "of": {"temperature_K": 300}, "method": {"name": "the phonons' Boltzmann equation with three-phonon, four-phonon and isotope scattering, and wave-like tunnelling between branches, on forces from r²SCAN+rVV10", "program": "The DFT code, phono3py 4.13 and FourPhonon 1.3, with our own scripts for the force constants", "known_error": "In our test of r²SCAN+rVV10 near 300 K on 14 crystals of layers or chains, and none of molecules, it was typically a factor of 1.4 from the measured value, and mostly too high."}, "notes": ["The crystal is taken as perfectly ordered, and any mixing of its elements on one kind of site, as in a solid solution, would usually lower the conductivity, and greatly if their masses differ widely.", "The conductivity is a mean over directions, for the perfect lattice as it is at 0 K, whether or not that survives to this temperature.", "The force constants were fitted to the forces in 100 randomly displaced supercells, with Born charges found by perturbation theory with r²SCAN.", "Across weak bonds the value is the least sure: in three layered crystals, other random supercells moved it by 11 to 24%, and the ratio of the best direction to the worst by up to 37%.", "The strongest bonds set the cubic forces' share, which says little of a loosely held atom.", "The carriers' medians are weighted by the heat that each mode carries, and that of the free path needn't be the product of the other two. These medians follow whichever modes still carry the heat, so more scattering can raise them.", "The carriers' speed along a direction is only its part that way, and the figures that name no direction are of the mean.", "Branches are counted from the lowest at each wavevector.", "The phonons' mesh has 539 wavevectors, and a listed mode's share of the heat is that of all its equivalent wavevectors together. The modes nearest Γ also stand for the longer waves that the mesh misses, so their shares, and those of the lowest frequencies, depend on the mesh.", "Tunnelling between branches is in the conductivity, and is left out of the shares of the heat and of the medians.", "The grains' walls are taken to scatter every phonon. The values by axis within one grain have the bulk crystal's tunnelling.", "An element's sites are numbered in the order in which the structure lists them.", "Wavevectors q are in the reciprocal axes of the conventional cell.", "The remaining notes are on the crystal's structure and ground state.", "In our tests on thirteen oxides of pentavalent V, the gap in r²SCAN was from 13% narrower than the measured one to 30% wider, and more often wider."], "structure": {"origin_choice": 2, "cell": {"a": 6.006, "c": 4.243}, "sites": [["V", "2c", 0.25, 0.25, 0.2957], ["P", "2a", 0.25, 0.75, 0], ["O", "2c", 0.25, 0.25, 0.667], ["O", "8g", 0.05, 0.6961, 0.7903]], "relaxed_in": "r²SCAN+rVV10", "starting_structure": "a calculated one from the Materials Project"}, "values": {"conductivity_W_per_m_K": 10, "conductivity_by_axis_W_per_m_K": {"a": 13, "b": 13, "c": 3.9}, "isotopically_pure_conductivity_W_per_m_K": 10, "conductivity_in_100_nm_grains_W_per_m_K": 6.8, "conductivity_by_axis_within_one_100_nm_grain_W_per_m_K": {"a": 9.0, "b": 9.0, "c": 2.5}, "frequency_below_which_heat_is_carried_in_100_nm_grains_cm-1": {"50%": 107, "90%": 385}, "percent_of_heat_by_the_lowest_three_branches_in_100_nm_grains": 58, "lattice_thermal_diffusivity_mm2_per_s": 4.2, "isochoric_heat_capacity_MJ_per_m3_K": 2.43, "heat_carriers": {"median_free_path_nm": 38, "median_speed_km_per_s": 3.4, "median_lifetime_ps": 9.5, "percent_of_heat_capacity_that_carries_half_the_heat": 1.3}, "heat_carriers_along_the_best_direction": {"median_speed_km_per_s": 3.0, "median_lifetime_ps": 9.0, "percent_of_heat_capacity_that_carries_half_the_heat": 0.91}, "heat_carriers_along_the_worst_direction": {"median_speed_km_per_s": 1.9, "median_lifetime_ps": 13, "percent_of_heat_capacity_that_carries_half_the_heat": 0.4}, "frequency_below_which_heat_is_carried_cm-1": {"50%": 81, "90%": 340}, "percent_of_heat_by_frequency_cm-1": {"0 to 50": 22, "50 to 100": 41, "100 to 150": 11, "150 to 200": 8, "200 to 250": 4, "250 to 300": 2, "300 to 350": 3, "350 to 400": 4, "400 to 450": 2, "over 450": 3}, "percent_of_heat_by_branch": {"1": 20, "2": 29, "3": 22, "4": 3, "5": 4, "6": 3, "7 to 42": 20}, "modes_that_carry_the_most_heat": [{"branch": 2, "at": "q = (1/7, 0, 0)", "equivalent_wavevectors": 4, "frequency_cm-1": 37, "speed_km_per_s": 4.8, "lifetime_ps": 77, "percent_of_heat": 6.9}, {"branch": 2, "at": "q = (1/7, 0, 1/11)", "equivalent_wavevectors": 8, "frequency_cm-1": 45, "speed_km_per_s": 4.4, "lifetime_ps": 39, "percent_of_heat": 4.8}, {"branch": 3, "at": "q = (1/7, 0, 0)", "equivalent_wavevectors": 4, "frequency_cm-1": 60, "speed_km_per_s": 7.0, "lifetime_ps": 21, "percent_of_heat": 4.0}, {"branch": 3, "at": "q = (1/7, 0, 1/11)", "equivalent_wavevectors": 8, "frequency_cm-1": 66, "speed_km_per_s": 6.2, "lifetime_ps": 16, "percent_of_heat": 3.9}, {"branch": 1, "at": "q = (1/7, 0, 0)", "equivalent_wavevectors": 4, "frequency_cm-1": 27, "speed_km_per_s": 3.5, "lifetime_ps": 48, "percent_of_heat": 2.4}, {"branch": 2, "at": "q = (1/7, 1/7, 1/11)", "equivalent_wavevectors": 8, "frequency_cm-1": 61, "speed_km_per_s": 4.5, "lifetime_ps": 19, "percent_of_heat": 2.2}, {"branch": 3, "at": "q = (1/7, 1/7, 1/11)", "equivalent_wavevectors": 8, "frequency_cm-1": 86, "speed_km_per_s": 6.4, "lifetime_ps": 9.0, "percent_of_heat": 2.2}, {"branch": 1, "at": "q = (1/7, 0, 1/11)", "equivalent_wavevectors": 8, "frequency_cm-1": 34, "speed_km_per_s": 3.2, "lifetime_ps": 26, "percent_of_heat": 1.7}], "heat_capacity_weighted_anharmonic_linewidth_percent_of_frequency": 1.4, "cubic_forces_at_classical_thermal_displacements_percent_of_harmonic": 13, "four_phonon_percent_of_heat_carrying_phonons_scattering": 8, "tunnelling_percent_of_conductivity": 3}, "ground_state": {"method": "r²SCAN+rVV10", "program": "dft", "energy_above_hull_meV_per_atom": 0, "magnetic_order": "none"}, "notes_on_the_results": {"notes": ["The conductivity would be 9% higher without four-phonon scattering, and unchanged in the relaxation-time approximation.", "Our own correction for the longest sound waves, which phono3py's mesh samples poorly, gives 14% of the conductivity.", "Tunnelling isn't calculated again for the mean values without four-phonon scattering, with one isotope of each element and in grains, but is held at 0.34 W/(m K).", "By the fitted force constants, the lowest optical mode at Γ is 139 cm⁻¹, moving the atoms mostly perpendicular to c, with 51% of its kinetic energy on O (45% on O2) and 42% on V; and the lowest mode of the waves that double the cell, at Z, is 89 cm⁻¹, moving the atoms mostly perpendicular to c, with 47% of its kinetic energy on O (42% on O2), 31% on V and 22% on P.", "A separate calculation of its harmonic spectrum, by frozen waves, found no imaginary mode at its own wavevectors."]}, "run_times": {"this_property": ["Drawing of randomly displaced supercells: 2 s on 4 vCPUs (AMD EPYC).", "r²SCAN+rVV10 single point, 26 runs: from 11 s (56 atoms, 3 k-points) to 20 s (42 atoms, 2×2×2 k-mesh) on 4 vCPUs (AMD EPYC), summing to 6.5 min.", "r²SCAN+rVV10 single point, 78 runs: from 7 s (56 atoms, 2×2×2 k-mesh) to 31 s (70 atoms, 6 k-points) on 16 vCPUs, summing to 15 min.", "r²SCAN DFPT permittivity and Born charges with their ground state (14 atoms, 128 k-points, further k-points of its own for the field's response): 7 s on 16 vCPUs (AMD EPYC).", "phono3py and FourPhonon, phonon Boltzmann transport with three-phonon scattering and randomly sampled four-phonon processes, after a fit of force constants to given forces (14 atoms, 539 three-phonon q-points): 4.8 min on 16 vCPUs (AMD EPYC).", "Together these used 5.7 vCPU-hours."]}}